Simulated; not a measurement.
{"formula": "Ti3CoIr2", "space_group": "P4/mmm", "property": "electric field gradients and quadrupole couplings", "method": {"name": "r²SCAN", "program": "dft", "known_error": "These runs use the DFT code's usual PAW data, as the ground state did."}, "notes": ["The gradients are for atoms at rest. Vzz is the tensor's principal value of largest size. A coupling is the size of eQVzz/h, for the isotope's tabulated quadrupole moment Q (Stone, IAEA, INDC(NDS)-0833, 2021). A site's number counts its element's sites in the structure's order.", "Spin–orbit coupling is left out, which can move the gradients at and beside Ir. In our tests it moved some heavy elements' by next to nothing, and Bi's in Bi₂Se₃ by over half.", "The gradients are those of the magnetic state, whose order, uneven filling of the orbitals or slight distortion can give a site a gradient or an asymmetry that the structure's symmetry forbids. Where it makes a site's atoms differ, the largest is given. An NQR line leaves out the hyperfine field of that order, which would split it.", "The remaining notes are on the crystal's structure and ground state.", "r²SCAN puts the magnetic metals Cr, Fe and Co too low in energy beside many of their compounds, so one that has been made can seem unstable, most of all where that element is among its competing phases.", "r²SCAN can give a metal moments that are too large, or that the real one lacks, and can choose the wrong order."], "caution": "Some of these results are doubtful; see the notes after them.", "values": {"sites": {"Ti1": {"Vzz_1e21_V_per_m2": -0.21, "asymmetry": 0.0, "isotope": "49Ti", "quadrupole_coupling_size_MHz": 1.25, "highest_NQR_line_MHz": 0.269}, "Ti2": {"Vzz_1e21_V_per_m2": -0.25, "asymmetry": 0.0, "isotope": "49Ti", "quadrupole_coupling_size_MHz": 1.47, "highest_NQR_line_MHz": 0.315}, "Co": {"Vzz_1e21_V_per_m2": 3.52, "asymmetry": 0.0, "isotope": "59Co", "quadrupole_coupling_size_MHz": 35.8, "highest_NQR_line_MHz": 7.66}, "Ir": {"Vzz_1e21_V_per_m2": -1.3, "asymmetry": 0.0, "Vzz_axis": "along c", "isotope": "191Ir", "quadrupole_coupling_size_MHz": 25.6, "highest_NQR_line_MHz": 12.8}}}, "structure": {"cell": {"a": 2.97, "c": 9.778}, "sites": [["Ti", "1a", 0, 0, 0], ["Ti", "2g", 0, 0, 0.3457], ["Co", "1d", 0.5, 0.5, 0.5], ["Ir", "2h", 0.5, 0.5, 0.1786]], "relaxed_in": "r²SCAN", "starting_structure": "a calculated one from the Alexandria database"}, "ground_state": {"method": "r²SCAN", "program": "dft", "energy_above_hull_meV_per_atom": 47, "magnetic_order": "ferromagnetic", "kind_of_order_is_decided_in_this_method": false}, "notes_on_the_results": {"notes": ["At Ir, a coarser mesh of k-points changes the gradient by 12%.", "By Löwdin's projections in the DFT code, Ir's d orbitals hold 7.99 electrons, and dxy + dx²−y² − (dxz + dyz)/2 − dz² is −0.06, with z along the axis of Vzz. These counts move charge from anions to cations, so they compare only between sites with like neighbours, and to about 0.03 electron. A positive imbalance makes Vzz more positive, but uneven p orbitals, which aren't counted, often outweigh it.", "The gradient at Ir is less sure than the known error says.", "At Ti1, Ti2 and Co, a coarser mesh of k-points may change the gradient by up to a quarter, or by 0.04 × 10²¹ V/m² where it is small.", "The remaining notes are on the crystal's structure and ground state.", "The magnetic order is undecided, since the lowest states are too close to rank with confidence."]}, "run_times": {"this_property": ["r²SCAN single point with electric field gradients (6 atoms, 4,704 k-points, spin-polarised): 2.2 min on 4 vCPUs (Intel Xeon).", "r²SCAN single point with electric field gradients on a coarser k-mesh as a check (6 atoms, 2,250 k-points, spin-polarised): 3.2 min on 4 vCPUs (Intel Xeon).", "r²SCAN single point (6 atoms, 1,152 k-points, spin-polarised): 84 s on 4 vCPUs (AMD EPYC).", "Together these used 27 vCPU-minutes."]}}